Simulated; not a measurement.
{"formula": "Ti5Tc4Cu", "space_group": "P4/mmm", "property": "Bader charges", "method": {"name": "r²SCAN, with Bader's analysis of the density", "program": "our DFT code", "known_error": "In our tests on over 100 crystals, our DFT code's and VASP's mean charges of an element differed by 0.01 e in the median, and by about 0.3 e at most, in perchlorates, where our DFT code's match a calculation with all the electrons."}, "notes": ["A Bader charge is not an oxidation state: in a salt it's usually smaller, and in an alloy it also counts how the atoms share the space.", "Our own script averages the atoms' charges, and gives any maximum of the density on a bond between two like atoms of a non-metal or metalloid to those atoms.", "Electrons between the atoms, as in an electride, count as an atom's unless the density has a maximum there."], "structure": {"cell": {"a": 3.11, "c": 15.22}, "sites": [["Ti", "1a", 0, 0, 0], ["Ti", "2g", 0, 0, 0.201], ["Ti", "2g", 0, 0, 0.397], ["Tc", "2h", 0.5, 0.5, 0.1019], ["Tc", "2h", 0.5, 0.5, 0.3067], ["Cu", "1d", 0.5, 0.5, 0.5]], "relaxed_in": "r²SCAN", "starting_structure": "a calculated one from the Open Quantum Materials Database"}, "values": {"mean_charges_e": {"Ti": 1.29, "Tc": -1.34, "Cu": -1.07}, "mean_basin_volumes_Å3": {"Ti": 9.8, "Tc": 20.2, "Cu": 17.5}}, "ground_state": {"method": "r²SCAN", "program": "our DFT code", "energy_above_hull_meV_per_atom": 17, "magnetic_order": "none"}, "run_times": {"this_property": ["Our DFT code, r²SCAN single point with Bader charges (10 atoms, 576 k-points): 38 s on 4 vCPUs (Intel Xeon)."]}}